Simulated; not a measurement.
{"formula": "La4YSb5", "space_group": "I4/m", "property": "band gap", "method": {"name": "HSE06, without phonons or spin–orbit coupling, but for the values that name the coupling", "program": "dft", "known_error": "In our tests HSE06 closed several narrow gaps, of up to 0.3 eV, and an optical one of 0.75 eV. A zero can also be false where the real crystal has a lower symmetry."}, "values": {"band_gap_eV": 0.0, "band_gap_with_spin_orbit_eV": 0.0}, "structure": {"cell": {"a": 10.216, "c": 6.473}, "sites": [["La", "8h", 0.2001, 0.4025, 0], ["Y", "2a", 0, 0, 0], ["Sb", "2b", 0, 0, 0.5], ["Sb", "8h", 0.0981, 0.707, 0]], "relaxed_in": "r²SCAN+rVV10", "starting_structure": "a calculated one from the Alexandria database"}, "ground_state": {"method": "r²SCAN+rVV10", "program": "dft", "energy_above_hull_meV_per_atom": 13, "band_gap_eV": 0.0, "band_gap_with_spin_orbit_eV": 0.0, "magnetic_order": "none"}, "notes_on_the_results": {"notes": ["The valence and conduction bands overlap, by at least 0.42 eV.", "When HSE06 is made self-consistent with spin–orbit coupling, any gap is still under 0.05 eV.", "The remaining notes are on the crystal's structure and ground state.", "Spin–orbit coupling takes the ground state's density of states at the Fermi level from 0.09 to 0.11 per eV per atom."]}, "run_times": {"this_property": ["HSE06 single point with band energies (10 atoms, 45 k-points, bands at 6 k-points): 26 s on 16 vCPUs (AMD EPYC).", "HSE06+SOC single point with band energies (10 atoms, 45 k-points, bands at 3 k-points): 1.7 min on 32 vCPUs (AMD EPYC).", "Together these used 62 vCPU-minutes."]}}